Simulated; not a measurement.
{"material": "amorphous As₃₁Ge₁₀Se₅₉", "family": "selector and phase-change alloys", "design": {"base": "Se", "second": "Ge", "second_percent": 10, "third": "As", "third_percent": 31, "fourth": null, "fourth_percent": 0}, "nominal_atomic_percent": {"As": 31.0, "Ge": 10.0, "Se": 59.0}, "method": "One cell of this glass, which learned potentials quenched from the melt and DFT then relaxed. One cell's values scatter about the glass's. The melts were cooled under a load, which was chosen to bring six trial glasses near their measured densities. So fast a quench leaves more disorder than a real glass has, and the composition may really crystallise or unmix. VASP then calculated the cells in r²SCAN+rVV10 at one k-point, without spin. A cell counts as relaxed if no force is over 0.15 eV/Å. A learned potential proposes how the ions follow a strain or a field, and directions in which it slides are pinned. That can leave one cell's modulus a fifth too high. The moduli are Voigt's averages, an upper bound. Neighbours are counted within 0.4 Å of the sum of their covalent radii but not across four-membered rings, and their means are over the atoms. The mean bond length averages each kind of bond's median. The formation energy is from the elements' crystals and molecules, whose runs had their own cutoff and k-meshes, with no correction. The electrons' responses are plain r²SCAN's. The spectrum is of independent electrons on a finer mesh, with the empty bands raised by HSE06's shift. Tauc's line is fitted where α is 100,000 to 400,000 per cm. The index is at 1550 nm, from that spectrum alone. The index leaves out the defects' absorption, below the Tauc gap or under 0.25 eV in r²SCAN. A nearly gapless cell's index can be a fifth from the others'.", "check_against_measurements": {"summary": "Against measurements on chalcogenide films and glasses, this method's mean error, and its root-mean-square error in a change, were: density 3% low and 4% (32 cases, and 1 with no value); Young's modulus 14% low and 20% (32 cases); index 7% high and 11% (18 cases); dielectric constant κ 4% high and 24% (8 cases, and 2 with no value); Tauc gap 22% low and 29% (27 cases). Over amorphous materials of all sorts, they were 1% high and 2% for 50 bond lengths, and 1% high and 13% for 53 coordination numbers. Between like materials the Tauc gap did no better than predicting no change. There were too few cases to judge dielectric constant κ. No formation energy or thermal conductivity was compared.", "properties": {"density": {"bar": "met", "least_change_taken_as_resolved": "10%"}, "Young's modulus": {"bar": "missed, with an error in a change of 20%, against a bar of 13% and 44% for predicting no change", "least_change_taken_as_resolved": "22%"}, "refractive index": {"bar": "missed, with an error in a change of 11%, against a bar of 3.5% and 22% for predicting no change", "least_change_taken_as_resolved": "13%"}, "mean bond length": {"bar": "missed, with an error in a change of 2.7% among films, against a bar of 2% and 22% for predicting no change", "least_change_taken_as_resolved": "4%"}, "mean coordination number": {"bar": "missed, with an error in a change of 13% (15% among films), against a bar of 10% and 69% for predicting no change", "least_change_taken_as_resolved": "17%"}}, "failed": {"Tauc gap, between like materials": "an error in a change of 29%, against a bar of 9% and 24% for predicting no change"}}, "atoms_in_the_cell": {"As": 32, "Ge": 10, "Se": 60}, "density_g_per_cm3": 4.377, "youngs_modulus_gpa": 16.115, "mean_coordination": 2.529, "mean_bond_length_angstrom": 2.417, "formation_energy_ev_per_atom": -0.079, "static_dielectric_constant": 12.325, "refractive_index": 2.79, "tauc_gap_ev": 1.553, "bulk_modulus_gpa": 14.592, "shear_modulus_gpa": 6.123, "electronic_dielectric_constant": 7.515, "hse06_gap_between_levels_at_gamma_ev": 1.733, "failures": [], "structure_from_the_learned_potential": {"cubic_cell_side_angstrom": 14.381, "positions_angstrom": {"As": [[7.824, 0.626, 3.679], [1.251, 3.672, 7.686], [5.835, 2.632, 1.672], [5.525, 3.76, 5.659], [7.187, 2.406, 8.245], [4.977, 3.61, 8.089], [0.186, 10.831, 11.92], [3.713, 1.878, 11.513], [9.85, 7.822, 11.945], [7.722, 7.935, 4.343], [1.141, 14.121, 10.476], [9.552, 14.137, 2.15], [9.005, 12.485, 13.183], [6.535, 6.716, 7.133], [8.216, 9.695, 9.609], [11.068, 9.64, 4.849], [3.04, 12.497, 10.937], [0.712, 12.281, 3.467], [3.089, 9.864, 5.817], [12.664, 13.811, 8.229], [7.001, 10.488, 1.961], [11.888, 6.171, 3.573], [0.257, 6.786, 1.973], [2.824, 8.133, 14.296], [1.463, 9.11, 10.657], [12.448, 3.386, 1.946], [6.3, 4.388, 13.141], [14.214, 3.551, 12.472], [8.88, 4.621, 5.664], [8.584, 0.295, 12.009], [4.364, 9.482, 8.862], [1.517, 7.257, 12.322]], "Ge": [[7.982, 13.22, 8.81], [10.154, 3.837, 12.382], [2.653, 2.874, 4.617], [14.114, 8.937, 4.903], [2.198, 0.34, 2.27], [4.147, 11.854, 1.834], [11.456, 10.219, 13.31], [13.394, 3.134, 8.791], [14.229, 6.247, 9.025], [10.097, 13.155, 5.58]], "Se": [[13.176, 2.03, 10.885], [13.381, 2.266, 0.097], [6.325, 2.049, 13.755], [7.713, 5.618, 3.798], [11.294, 12.5, 13.912], [3.269, 7.965, 7.372], [2.126, 10.69, 2.289], [9.905, 8.219, 3.273], [8.946, 6.479, 7.234], [14.136, 4.732, 3.232], [12.798, 9.922, 3.183], [8.568, 5.116, 13.679], [10.318, 1.523, 13.135], [13.682, 9.523, 13.756], [1.913, 1.758, 13.023], [9.443, 1.044, 5.445], [7.433, 2.876, 10.595], [12.334, 8.053, 6.211], [9.795, 14.185, 9.95], [6.608, 9.09, 7.727], [2.569, 1.341, 9.457], [0.619, 2.351, 5.679], [11.335, 5.424, 1.33], [5.541, 4.929, 1.023], [5.354, 10.636, 0.185], [6.156, 0.252, 8.247], [12.063, 5.15, 12.617], [12.205, 1.665, 7.346], [2.459, 13.686, 4.404], [4.679, 14.005, 11.775], [4.496, 1.572, 5.412], [3.906, 13.983, 0.842], [2.389, 2.683, 2.253], [2.257, 5.989, 0.971], [11.196, 4.427, 5.083], [6.257, 8.232, 2.487], [1.402, 7.554, 3.966], [10.855, 9.908, 11.028], [12.406, 12.789, 6.036], [5.719, 5.684, 9.114], [8.68, 11.848, 6.983], [6.882, 11.598, 10.216], [3.904, 7.091, 12.451], [0.073, 13.873, 1.733], [0.831, 10.533, 6.256], [9.898, 8.668, 14.213], [0.584, 5.83, 6.815], [9.483, 3.99, 10.115], [3.883, 11.409, 7.53], [3.627, 5.033, 4.909], [12.112, 5.144, 8.878], [7.494, 8.274, 11.357], [9.791, 12.095, 3.477], [0.638, 13.372, 8.191], [5.733, 11.779, 3.592], [2.103, 11.709, 13.045], [13.824, 8.506, 9.517], [8.128, 2.735, 2.572], [1.392, 5.12, 10.334], [7.809, 13.366, 0.724]]}}, "structure_relaxed_by_dft": {"cubic_cell_side_angstrom": 14.394, "positions_angstrom": {"As": [[7.754, 0.654, 3.695], [1.284, 3.679, 7.684], [5.859, 2.728, 1.607], [5.561, 3.972, 5.768], [7.18, 2.365, 8.305], [5.012, 3.681, 8.189], [0.044, 10.92, 11.914], [3.833, 1.917, 11.245], [9.535, 7.223, 12.14], [7.723, 7.943, 4.14], [1.203, 14.07, 10.336], [9.486, 14.115, 2.213], [8.887, 12.566, 13.247], [6.532, 6.695, 7.071], [8.546, 9.729, 9.979], [10.984, 9.605, 4.909], [3.071, 12.452, 11.005], [0.798, 12.342, 3.721], [3.123, 9.565, 6.127], [12.653, 13.8, 8.198], [6.966, 10.56, 1.783], [11.849, 5.918, 3.564], [0.158, 6.769, 1.947], [2.798, 8.147, 0.007], [1.411, 9.196, 10.711], [12.545, 3.169, 1.858], [6.161, 4.622, 13.089], [0.174, 3.627, 12.276], [8.803, 4.56, 5.485], [8.624, 0.376, 12.049], [4.757, 9.35, 8.978], [1.464, 7.414, 12.435]], "Ge": [[8.017, 13.204, 8.914], [10.369, 3.825, 12.186], [2.711, 2.991, 4.617], [14.11, 8.884, 4.963], [2.172, 0.418, 2.394], [4.041, 11.92, 1.768], [11.258, 10.11, 13.243], [13.422, 3.107, 8.689], [14.229, 6.211, 9.12], [10.016, 13.146, 5.642]], "Se": [[13.333, 2.089, 10.827], [13.602, 2.212, 0.061], [6.423, 2.297, 13.667], [7.783, 5.613, 3.543], [11.07, 12.298, 14.175], [3.327, 7.794, 7.797], [2.037, 10.767, 2.311], [9.869, 8.417, 3.13], [8.968, 6.486, 6.944], [14.067, 4.73, 3.264], [12.79, 10.057, 3.36], [8.636, 5.25, 13.44], [10.399, 1.604, 13.112], [13.546, 9.604, 13.726], [2.12, 2.112, 12.918], [9.326, 1.02, 5.535], [7.516, 2.921, 10.632], [12.298, 7.936, 6.162], [9.836, 14.223, 10.01], [6.755, 9.012, 7.59], [2.623, 1.277, 9.278], [0.692, 2.367, 5.638], [11.367, 5.221, 1.289], [5.553, 5.045, 0.989], [5.242, 10.767, 0.067], [6.165, 0.203, 8.347], [12.105, 5.247, 12.576], [12.245, 1.626, 7.254], [2.667, 13.727, 4.468], [4.647, 14.06, 11.788], [4.62, 1.754, 5.365], [3.768, 14.077, 0.82], [2.38, 2.779, 2.267], [2.161, 5.944, 0.955], [11.095, 4.111, 4.993], [6.291, 8.275, 2.225], [1.373, 7.607, 3.867], [10.826, 10.137, 10.919], [12.354, 12.797, 6.012], [5.991, 5.675, 9.175], [8.731, 11.807, 7.126], [6.994, 11.586, 10.367], [3.872, 7.181, 12.5], [14.38, 13.989, 2.102], [0.857, 10.266, 6.503], [9.887, 8.436, 14.216], [0.635, 5.922, 6.911], [9.562, 4.022, 9.97], [3.927, 11.234, 7.703], [3.641, 5.167, 4.938], [12.118, 5.106, 8.791], [7.395, 8.327, 11.548], [9.64, 12.066, 3.555], [0.624, 13.314, 8.102], [5.683, 11.799, 3.47], [1.87, 11.944, 13.092], [13.704, 8.379, 9.842], [8.142, 2.742, 2.536], [1.469, 4.975, 10.301], [7.687, 13.501, 0.759]]}}, "run_times": ["melt and quench on a learned NEP in LAMMPS, and an anneal on PET-MAD-S 1.6, 6 runs (98 to 102 atoms): 895 to 1,034 s each on 4 vCPUs (AMD EPYC).", "r²SCAN+rVV10 relaxation in VASP, 6 runs (98 to 102 atoms): 306 to 2,054 s each on 16 vCPUs (AMD EPYC, Intel Xeon).", "r²SCAN response to a field in VASP, 4 runs (98 to 102 atoms): 1,314 to 1,904 s each on 16 vCPUs (AMD EPYC, Intel Xeon).", "r²SCAN+rVV10 force constants in VASP, 4 runs (98 to 102 atoms): 556 to 901 s each on 16 vCPUs (AMD EPYC).", "r²SCAN+rVV10 elastic constants in VASP, 6 runs (98 to 102 atoms): 844 to 1,509 s each on 16 vCPUs (AMD EPYC, Intel Xeon).", "HSE06 levels in VASP, 4 runs (98 to 102 atoms): 121 to 249 s each on 16 vCPUs (AMD EPYC, Intel Xeon).", "r²SCAN optical spectrum in VASP, 4 runs (98 to 102 atoms): 295 to 728 s each on 16 vCPUs (AMD EPYC, Intel Xeon)."]}